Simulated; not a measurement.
{"formula": "YbS", "space_group": "Fm-3m", "property": "surface energy and work function", "of": {"face": "(1 1 0)", "termination": "YbS, with YbS at 1.96 Å beneath it as cut"}, "method": {"name": "r²SCAN on a slab", "program": "dft", "known_error": "In our r²SCAN tests, work functions were 0.2 eV too low on average and up to 0.7 (37 faces of 16 crystals), and five elements' mean surface energies within 21% of measurement; compounds' are untested."}, "notes": ["The surface stress is rough: in our test on one face of a metal, it went from 0.8 to 1.9 N/m with the mesh and the thickness.", "The cut breaks 18.3 Yb–S (2.78 Å) bonds per nm², for the two new faces together.", "The slab is bare and stoichiometric. A learned potential (PET-OMat) chose its cut and starting positions, from which r²SCAN relaxed it. A reconstruction may have been missed, and no other thickness was tried.", "The values leave out spin–orbit coupling.", "The remaining notes are on the crystal's structure and ground state.", "r²SCAN binds trivalent Yb too weakly, by about 0.6 eV for each Yb atom beyond its usual error, and divalent YbCl₂ by 0.4, in our tests against measurement."], "caution": "The crystal's structure or ground state is in some doubt; see the notes after the results.", "values": {"surface_energy_J_per_m2": 1.21, "work_function_eV": 2.48, "tensile_surface_stress_averaged_over_directions_N_per_m": 0.5, "outer_atoms_move_out_from_slab_middle_A": {"Yb": -0.14, "S": 0.03}}, "structure": {"cell": {"a": 5.558}, "sites": [["Yb", "4a", 0, 0, 0], ["S", "4b", 0.5, 0.5, 0.5]], "relaxed_in": "r²SCAN", "starting_structure": "a measured one from the Crystallography Open Database", "slab": {"atoms": 16, "thickness_A": 15.7, "surface_cell": {"a": 3.93, "b": 5.56, "gamma": 90.0}}}, "ground_state": {"method": "r²SCAN", "program": "dft", "energy_above_hull_meV_per_atom": 0, "magnetic_order": "none"}, "notes_on_the_results": {"notes": ["Another cut of this face gives 1.02 J/m².", "The remaining notes are on the crystal's structure and ground state.", "Its volume ends 6% smaller than in the measured structure from which it began, which is beyond the usual error.", "r²SCAN puts ytterbium's filled 4f states too high, which often closes a gap. In that functional the crystal's electrons nearly fill whole bands, so the real one may well be a semiconductor.", "Spin–orbit coupling takes the ground state's density of states at the Fermi level from 0.51 to 1.00 per eV per atom. So large a change may come from a sharp peak, and is then unreliable."]}, "run_times": {"this_property": ["The learned potential PET-OMat, first guess at the structure, which DFT may not use (2 atoms): 17 s on 4 vCPUs (Intel Xeon).", "The learned potential PET-OMat, screening and relaxations of candidate slabs, 3 runs (at most 112 atoms): from 14 s (1 face) to 37 s (7 faces) on 16 vCPUs, summing to 66 s.", "r²SCAN relaxation in a fixed cell, 5 runs (cell with vacuum): from 15 s (10 atoms, 100 k-points, 5 steps) to 42 s (20 atoms, 60 k-points, 5 steps) on 16 vCPUs (Intel Xeon), summing to 2.3 min.", "r²SCAN single point, 7 runs: from 27 s (2 atoms, 4,704 k-points) to 80 s (4 atoms, 2,310 k-points) on 4 vCPUs (Intel Xeon), summing to 5.7 min.", "r²SCAN single point, 3 runs (cell with vacuum): from 31 s (16 atoms, 140 k-points) to 38 s (32 atoms, 70 k-points) on 16 vCPUs (Intel Xeon), summing to 1.7 min.", "Together these used 1.8 vCPU-hours.", "These runs were for 5 cuts of its faces together."]}}